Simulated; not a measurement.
{"material": "Ag(001) on YPO₄(100) (zircon structure)", "family": "metal films on oxides and halides", "design": {"metal": "Ag(001)", "substrate": "YPO4(100)"}, "interface": "Ag(001) on YPO₄(100) (zircon structure)", "metal_structure": "fcc", "model": "A clean film on a clean face, at 0 K. It is strained to a common cell with at least six of its atoms to a layer, and never to a smaller one or a multiple of that, even where the two lattices match, so it usually meets the face at many different sites. The work of adhesion is the work to part them, or twice the metal's surface energy if that is less. The contact angle follows from it by the Young–Dupré equation.", "method": "r²SCAN+rVV10 with PAW at 450 eV, in the DFT code. The learned potential PET-MAD searched for the face's reconstruction and the film's placing, and DFT relaxed the lowest that it found, with the ceramic's lower half held and the film's outer layers rigid. There is no dipole correction. Each material's crystal and surface energy, and an insulator's band edges, were calculated once beforehand, and aren't among this design's timed runs.", "check_against_measurements": {"summary": "The work of adhesion was compared with published wetting, mostly read at second hand (Harding 1970, Ogino 1973, Li 1992, Gladkikh 2015, and others). Nearly all is of liquid drops, whose works were divided by 0.78, the median ratio of the liquids' measured tensions to the calculated surface energies. On 46 pairs, changes were 0.73 J/m² off, against 0.84 for predicting none, but changes of substrate alone were no better than predicting none, and Fe, Co and Ni on silica came out about 1 J/m² too low. So the least change is supported only for a change of metal. A single contact angle, fitted to all pairs, does better, at 0.60. Pairs that reacted in the laboratory were left out, though some are allowed here, such as Ti on MgO. The angle was not scored, and the height and the barrier are unchecked. Three pairs that were found later, on Y₂O₃ and BaTiO₃, were missed by 0.4 to 0.6 J/m², and leave those figures nearly as they are. Only 16 of the listed crystals were compared, so the rest are unchecked, as are films of Sb, Bi and compounds.", "properties": {"work of adhesion": {"bar": "missed, with an error in a change of 0.73 J/m² where at most 0.45 was allowed, and 73% of signs right where 80% were needed", "least_change_taken_as_resolved": "0.8 J/m²"}}, "failed": {"a work of adhesion's change between two substrates": "an error in a change of 0.68 J/m², against a bar of 0.45 and 0.60 for predicting no change"}}, "work_of_adhesion_J_per_m2": 0.67, "work_to_part_J_per_m2": 0.67, "work_to_part_before_sides_relax_J_per_m2": 0.73, "work_to_part_by_PET_MAD_J_per_m2": 0.42, "given_back_as_sides_relax_J_per_m2": {"film": 0.0, "ceramic": 0.07}, "contact_angle_degrees": 119, "metal_surface_energy_J_per_m2": 1.29, "ceramic_surface_energy_mean_of_both_faces_J_per_m2": 0.93, "first_layer_above_highest_ceramic_atom_angstrom": 2.18, "first_layer_to_nearest_ceramic_atom": {"Ag–O": {"least_angstrom": 2.3, "mean_angstrom": 3.01, "film_atoms": 10, "film_atoms_near_the_least": 5, "near_means_within_angstrom": 0.35}, "Ag–P": {"least_angstrom": 3.54, "mean_angstrom": 3.88, "film_atoms": 10, "film_atoms_near_the_least": 5, "near_means_within_angstrom": 0.35}, "Ag–Y": {"least_angstrom": 3.49, "mean_angstrom": 3.88, "film_atoms": 10, "film_atoms_near_the_least": 5, "near_means_within_angstrom": 0.35}}, "in_the_top_angstrom_of_a_cell_of_the_bare_face": "2 O", "area_angstrom2": 82.8, "film_principal_strains": [0.0443, -0.0455], "angle_as_laid_between_film_shortest_in_plane_bond_and_face_shortest_repeat_degrees": 0.0, "k_mesh": [4, 2, 1], "electron_barrier_with_HSE06_edges_eV": 3.41, "ceramic_HSE06_gap_on_its_mesh_eV": 7.91, "barrier_range_over_the_middle_atoms_eV": 0.14, "barrier_definition": "The bulk's HSE06 conduction edge, lined up on the electrostatic potential at the slab's middle atoms, less the slab's r²SCAN+rVV10 Fermi level. The range is the span of those atoms' line-ups. That span is between single sites of a thin, relaxed slab, and isn't the mean's error. In 173 test designs the innermost atoms alone moved the mean by at most about 0.25 eV.", "bulk_HSE06_and_r2SCAN_edges_seconds_on_16_CPUs": 46, "crystals": ["YPO₄ is indexed in I41/amd, with a = 6.876 Å, c = 6.019 Å, as DFT relaxed it. It started from the Crystallography Open Database's entry 1530427, which PET-MAD relaxed first."], "structure_relaxed_by_PET_MAD": {"cell_angstrom": [[6.019, 0.0, 0.0], [0.0, 13.753, 0.0], [0.0, 0.0, 28.68]], "elements": ["O", "O", "O", "O", "P", "P", "O", "O", "O", "O", "O", "O", "Y", "Y", "Y", "Y", "P", "P", "O", "O", "O", "O", "O", "O", "O", "O", "O", "O", "P", "P", "O", "O", "O", "O", "O", "O", "Y", "Y", "Y", "Y", "P", "P", "O", "O", "O", "O", "O", "O", "O", "O", "O", "O", "P", "P", "O", "O", "O", "O", "O", "O", "Y", "Y", "Y", "Y", "P", "P", "O", "O", "O", "O", "O", "O", "Ag", "Ag", "Ag", "Ag", "Ag", "Ag", "Ag", "Ag", "Ag", "Ag", "Ag", "Ag", "Ag", "Ag", "Ag", "Ag", "Ag", "Ag", "Ag", "Ag", "Ag", "Ag", "Ag", "Ag", "Ag", "Ag", "Ag", "Ag", "Ag", "Ag", "Ag", "Ag", "Ag", "Ag", "Ag", "Ag", "Ag", "Ag", "Ag", "Ag"], "positions_angstrom": [[3.521, 3.437, 5.5], [3.521, 10.314, 5.5], [4.0, -0.0, 5.5], [4.0, 6.876, 5.5], [4.531, 3.439, 6.621], [4.531, 10.315, 6.621], [1.987, 1.187, 6.608], [1.987, 8.064, 6.608], [5.536, 2.251, 6.607], [5.536, 9.127, 6.607], [5.535, 4.627, 6.606], [5.535, 11.503, 6.606], [1.598, 3.438, 6.745], [1.598, 10.315, 6.745], [5.924, 0.0, 6.743], [5.924, 6.877, 6.743], [2.992, 13.752, 6.622], [2.992, 6.876, 6.622], [1.987, 5.688, 6.609], [1.987, 12.565, 6.609], [3.885, 0.0, 7.91], [3.885, 6.876, 7.91], [3.639, 3.438, 7.911], [3.639, 10.314, 7.911], [0.538, 13.752, 8.936], [0.538, 6.876, 8.936], [0.966, 3.439, 8.935], [0.966, 10.316, 8.935], [1.505, 0.0, 10.14], [1.505, 6.876, 10.14], [5.06, 4.644, 10.14], [5.06, 11.52, 10.14], [2.463, 5.671, 10.14], [2.463, 12.547, 10.14], [2.463, 1.206, 10.14], [2.463, 8.082, 10.14], [4.514, 0.0, 10.14], [4.514, 6.876, 10.14], [3.009, 3.438, 10.14], [3.009, 10.315, 10.14], [0.0, 3.438, 10.14], [0.0, 10.315, 10.14], [5.06, 2.233, 10.14], [5.06, 9.109, 10.14], [0.956, 3.438, 11.365], [0.957, 10.315, 11.363], [0.546, 13.754, 11.362], [0.546, 6.876, 11.362], [3.604, 3.434, 12.412], [3.605, 10.314, 12.385], [3.92, 13.758, 12.39], [3.919, 6.88, 12.398], [4.542, 3.439, 13.641], [4.542, 10.314, 13.615], [1.999, 1.2, 13.632], [2.0, 8.072, 13.646], [5.524, 2.244, 13.664], [5.524, 9.12, 13.637], [5.522, 4.636, 13.649], [5.52, 11.512, 13.637], [1.556, 3.441, 13.575], [1.557, 10.319, 13.561], [5.965, 13.756, 13.559], [5.964, 6.876, 13.563], [2.98, 13.758, 13.619], [2.979, 6.876, 13.626], [1.997, 5.68, 13.634], [2.002, 12.56, 13.637], [3.964, 0.018, 14.786], [3.958, 6.861, 14.798], [3.568, 3.447, 14.821], [3.551, 10.31, 14.773], [6.694, 13.144, 16.993], [6.807, 10.403, 17.022], [6.711, 7.659, 17.01], [6.75, 4.902, 16.964], [6.739, 15.898, 16.98], [9.682, 13.159, 17.043], [9.85, 10.42, 17.071], [9.705, 7.679, 17.026], [9.766, 4.922, 16.975], [9.75, 15.911, 16.994], [8.227, 14.544, 19.047], [8.262, 11.789, 19.06], [8.271, 9.031, 19.058], [8.241, 6.277, 19.038], [8.256, 3.537, 19.027], [5.213, 14.542, 19.038], [5.245, 11.792, 19.069], [5.249, 9.028, 19.069], [5.221, 6.276, 19.037], [5.242, 3.535, 19.032], [6.744, 13.162, 21.142], [6.744, 10.411, 21.142], [6.744, 7.66, 21.142], [6.744, 4.91, 21.142], [6.744, 15.912, 21.142], [9.753, 13.162, 21.142], [9.753, 10.411, 21.142], [9.753, 7.66, 21.142], [9.753, 4.91, 21.142], [9.753, 15.912, 21.142], [8.248, 14.537, 23.18], [8.248, 11.786, 23.18], [8.248, 9.036, 23.18], [8.248, 6.285, 23.18], [8.248, 3.535, 23.18], [5.239, 14.537, 23.18], [5.239, 11.786, 23.18], [5.239, 9.036, 23.18], [5.239, 6.285, 23.18], [5.239, 3.535, 23.18]]}, "structure_relaxed_by_DFT": {"cell_angstrom": [[6.019, 0.0, 0.0], [0.0, 13.753, 0.0], [0.0, 0.0, 28.68]], "elements": ["O", "O", "O", "O", "P", "P", "O", "O", "O", "O", "O", "O", "Y", "Y", "Y", "Y", "P", "P", "O", "O", "O", "O", "O", "O", "O", "O", "O", "O", "P", "P", "O", "O", "O", "O", "O", "O", "Y", "Y", "Y", "Y", "P", "P", "O", "O", "O", "O", "O", "O", "O", "O", "O", "O", "P", "P", "O", "O", "O", "O", "O", "O", "Y", "Y", "Y", "Y", "P", "P", "O", "O", "O", "O", "O", "O", "Ag", "Ag", "Ag", "Ag", "Ag", "Ag", "Ag", "Ag", "Ag", "Ag", "Ag", "Ag", "Ag", "Ag", "Ag", "Ag", "Ag", "Ag", "Ag", "Ag", "Ag", "Ag", "Ag", "Ag", "Ag", "Ag", "Ag", "Ag", "Ag", "Ag", "Ag", "Ag", "Ag", "Ag", "Ag", "Ag", "Ag", "Ag", "Ag", "Ag"], "positions_angstrom": [[3.521, 3.437, 5.5], [3.521, 10.314, 5.5], [4.0, -0.0, 5.5], [4.0, 6.876, 5.5], [4.531, 3.439, 6.621], [4.531, 10.315, 6.621], [1.987, 1.187, 6.608], [1.987, 8.064, 6.608], [5.536, 2.251, 6.607], [5.536, 9.127, 6.607], [5.535, 4.627, 6.606], [5.535, 11.503, 6.606], [1.598, 3.438, 6.745], [1.598, 10.315, 6.745], [5.924, 0.0, 6.743], [5.924, 6.877, 6.743], [2.992, 13.752, 6.622], [2.992, 6.876, 6.622], [1.987, 5.688, 6.609], [1.987, 12.565, 6.609], [3.885, 0.0, 7.91], [3.885, 6.876, 7.91], [3.639, 3.438, 7.911], [3.639, 10.314, 7.911], [0.538, 13.752, 8.936], [0.538, 6.876, 8.936], [0.966, 3.439, 8.935], [0.966, 10.316, 8.935], [1.505, 0.0, 10.14], [1.505, 6.876, 10.14], [5.06, 4.644, 10.14], [5.06, 11.52, 10.14], [2.463, 5.671, 10.14], [2.463, 12.547, 10.14], [2.463, 1.206, 10.14], [2.463, 8.082, 10.14], [4.514, 0.0, 10.14], [4.514, 6.876, 10.14], [3.009, 3.438, 10.14], [3.009, 10.315, 10.14], [0.0, 3.438, 10.14], [0.0, 10.315, 10.14], [5.06, 2.233, 10.14], [5.06, 9.109, 10.14], [0.964, 3.438, 11.348], [0.965, 10.314, 11.346], [0.54, 13.753, 11.347], [0.541, 6.876, 11.348], [3.593, 3.439, 12.367], [3.596, 10.315, 12.341], [3.929, 13.757, 12.35], [3.93, 6.873, 12.355], [4.541, 3.44, 13.593], [4.541, 10.315, 13.568], [2.004, 1.201, 13.585], [2.006, 8.071, 13.59], [5.519, 2.243, 13.6], [5.518, 9.117, 13.58], [5.52, 4.637, 13.597], [5.518, 11.512, 13.581], [1.559, 3.439, 13.587], [1.559, 10.315, 13.573], [5.964, 13.754, 13.582], [5.965, 6.877, 13.583], [2.983, 13.757, 13.575], [2.983, 6.874, 13.58], [2.004, 5.677, 13.588], [2.006, 12.559, 13.587], [3.961, 0.012, 14.745], [3.958, 6.866, 14.754], [3.571, 3.443, 14.775], [3.556, 10.313, 14.729], [6.735, 13.161, 16.956], [6.755, 10.413, 16.968], [6.732, 7.665, 16.944], [6.758, 4.914, 16.914], [6.753, 15.911, 16.92], [9.726, 13.148, 16.992], [9.78, 10.409, 17.021], [9.723, 7.668, 16.976], [9.766, 4.911, 16.93], [9.763, 15.899, 16.935], [8.25, 14.545, 18.983], [8.251, 11.788, 18.998], [8.25, 9.028, 18.994], [8.249, 6.276, 18.978], [8.262, 3.534, 18.963], [5.231, 14.545, 18.976], [5.239, 11.789, 18.999], [5.237, 9.027, 18.995], [5.232, 6.276, 18.972], [5.244, 3.534, 18.966], [6.744, 13.161, 21.042], [6.744, 10.41, 21.042], [6.744, 7.66, 21.042], [6.744, 4.909, 21.042], [6.744, 15.911, 21.042], [9.754, 13.161, 21.042], [9.754, 10.41, 21.042], [9.754, 7.66, 21.042], [9.754, 4.909, 21.042], [9.754, 15.911, 21.042], [8.249, 14.536, 23.08], [8.249, 11.786, 23.08], [8.249, 9.035, 23.08], [8.249, 6.284, 23.08], [8.249, 3.534, 23.08], [5.24, 14.536, 23.08], [5.24, 11.786, 23.08], [5.24, 9.035, 23.08], [5.24, 6.284, 23.08], [5.24, 3.534, 23.08]]}, "run_times": ["search of a film's placings with PET-MAD (112 atoms): 86 s on 16 vCPUs (AMD EPYC).", "r²SCAN+rVV10 relaxation of a slab, 5 runs (40 to 112 atoms): 47 to 279 s each on 16 vCPUs (AMD EPYC, Intel Xeon).", "r²SCAN+rVV10 levels of a slab (112 atoms): 92 s on 16 vCPUs (Intel Xeon)."]}